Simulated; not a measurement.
{"formula": "Pd8InP2", "space_group": "C2/m", "property": "plasma frequency and Fermi velocity", "method": {"name": "r²SCAN", "program": "The DFT code and BoltzTraP2 26.3.1", "known_error": "In our tests on 28 metals, its plasma frequencies missed the measured ones by 13% in the median and were mostly too high, most of all in the magnets Fe and FeSn, at 1.7 and 2.6 times the measured."}, "notes": ["BoltzTraP2 interpolated the bands from 2575 irreducible k-points. The sums over the Fermi surface are at 300 K, without spin–orbit coupling. The plasma frequency is Drude's, unscreened. All electrons are taken to have one mean free path λ, which isn't calculated. Correlations that make electrons heavier are left out."], "structure": {"cell": {"a": 7.373, "b": 10.762, "c": 4.384, "beta": 104.31}, "sites": [["Pd", "4g", 0, 0.2509, 0], ["Pd", "4i", 0.3836, 0, 0.1926], ["Pd", "8j", 0.1945, 0.1314, 0.5888], ["In", "2a", 0, 0, 0], ["P", "4h", 0, 0.3228, 0.5]], "relaxed_in": "r²SCAN", "starting_structure": "a calculated one from the Alexandria database"}, "values": {"plasma_frequency_eV": 3.88, "rms_fermi_velocity_1e5_m_per_s": 5.24, "resistivity_times_mean_free_path_1e-16_ohm_m2": 18.1, "lowest_plasma_frequency_eV": 3.54, "highest_plasma_frequency_eV": 4.13, "resistivity_times_mean_free_path_along_best_axis_1e-16_ohm_m2": 16.3, "resistivity_times_mean_free_path_along_worst_axis_1e-16_ohm_m2": 21.0}, "ground_state": {"method": "r²SCAN", "program": "dft", "energy_above_hull_meV_per_atom": 42, "magnetic_order": "none"}, "notes_on_the_results": {"notes": ["The plasma frequency is 4.13 eV at 10° from [10−1], 3.95 along b and 3.54 at 19° from [101], with a root mean square of 3.88. On their own k-mesh, these sums have 0.32 states per eV and atom at the Fermi level.", "The resistivity times λ is 16.3 × 10⁻¹⁶ Ω m² at 7° from [10−1], 17.7 along b and 21.0 at 22° from [101], with a harmonic mean of 18.1."]}, "run_times": {"this_property": ["r²SCAN single point with band energies, 9 runs (11 atoms, 288 k-points): from 12 s (bands at 128 k-points) to 33 s (bands at 858 k-points) on 16 vCPUs, summing to 3.7 min.", "BoltzTraP2, band interpolation and Boltzmann transport, 4 runs (11 atoms): from 5 s (6 bands, 128 irreducible k-points) to 34 s (7 bands, 2,575 irreducible k-points) on 4 vCPUs (Intel Xeon), summing to 53 s.", "Together these used 63 vCPU-minutes."]}}